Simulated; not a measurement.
{"formula": "Ga", "space_group": "Cmcm", "property": "shifts of the vibrations at Γ with pressure", "method": {"name": "harmonic modes at Γ, from force constants by perturbation theory in r²SCAN, in cells with 2% less and more volume, with the shape and atoms relaxed", "program": "The DFT code, with our own scripts for the modes and their slopes", "known_error": "In our only test on a metal, Sb, the slope was nearly twice the measured one, while in 14 insulators without moments, half of 62 measured slopes, all under 10 cm⁻¹ per GPa, were met within 0.4."}, "notes": ["A Grüneisen parameter is −d ln ν/d ln V, and a slope is that times the frequency over the bulk modulus, both at zero pressure and 0 K.", "In our tests, two codes' Grüneisen parameters differed by up to 0.15 for lines above 170 cm⁻¹, and mostly by up to 0.4 for those from 90 to 150, and none under 90 was compared. For a line near 90 cm⁻¹ that pressure softens fast, they were −5.9 and −4.4.", "In our tests on 20 non-magnetic metals in r²SCAN, 1.5 times the k-points along each axis changed the highest line's Grüneisen parameter by 3% or less in 18, and by 10 and 14% in the other two.", "The k-points can move a metal's low modes far: in our tests a denser mesh raised one by half in one metal, and made a large imaginary one real in another."], "caution": "The crystal's structure or ground state is in some doubt; see the notes after the results.", "values": {"highest_mode_slope_cm-1_per_GPa": 5.8, "highest_mode_gruneisen_parameter": 1.89, "least_gruneisen_parameter_of_modes_from_50_cm-1": 1.89, "modes": [{"frequency_cm-1": 53, "symmetry": "B1g", "allowed_in": "Raman", "gruneisen_parameter": 2.4, "slope_cm-1_per_GPa": 2.1}, {"frequency_cm-1": 121, "symmetry": "B3g", "allowed_in": "Raman", "gruneisen_parameter": 2.3, "slope_cm-1_per_GPa": 4.6}, {"frequency_cm-1": 188, "symmetry": "Ag", "allowed_in": "Raman", "gruneisen_parameter": 1.89, "slope_cm-1_per_GPa": 5.8}], "bulk_modulus_GPa": 61, "percent_change_of_axes_for_1_percent_of_volume": {"a": 0.32, "b": 0.24, "c": 0.44}}, "measured": ["Measured on Ga (α, Cmce): bulk modulus 56.9 GPa.", "Measured on Ga (Cmce): bulk modulus 58.8 GPa.", "Measured on Ga (Cmce): bulk modulus 56.9 GPa (300 K)."], "structure": {"cell": {"a": 2.737, "b": 7.925, "c": 3.344}, "sites": [["Ga", "4c", 0, 0.1338, 0.25]], "relaxed_in": "r²SCAN", "starting_structure": "a calculated one from the Materials Project"}, "ground_state": {"method": "r²SCAN", "program": "dft", "energy_above_hull_meV_per_atom": 81, "magnetic_order": "none"}, "notes_on_the_results": {"notes": ["A separate calculation of its harmonic spectrum, by frozen waves, found no imaginary mode at its own wavevectors.", "The remaining notes are on the crystal's structure and ground state.", "Another structure of this formula, a measured one (COD 9008085) in space group Cmce, lies 80 meV per atom below the crystal."]}, "run_times": {"this_property": ["r²SCAN relaxation in a fixed cell, 8 runs (2 atoms, 5,832 k-points): from 6 s to 14 s (both of those: 3 steps) on 16 vCPUs (Intel Xeon), summing to 70 s.", "r²SCAN DFPT Γ-point phonons with their ground state, 3 runs (2 atoms, 5,616 k-points): 1.7 to 2.0 min each on 16 vCPUs (Intel Xeon), summing to 5.6 min.", "Together these used 1.8 vCPU-hours."]}}